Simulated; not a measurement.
{"formula": "BiMnTeO6", "space_group": "P2_1/c", "property": "refractive index and optical absorption", "method": {"name": "r²SCAN+U by independent particles, moved to HSE06's gap, without excitons, local fields, phonons or spin–orbit coupling", "program": "dft", "known_error": "We have no test on magnets, and in our tests on 54 other crystals with direct gaps over 1.2 eV, it missed the refractive index measured below the gap by 3% on average."}, "notes": ["In a magnet one shift for all transitions is crude, and those within an ion's own shell, which colour many such crystals, are missing. If p, d or f levels of Bi and Te form a band edge, spin–orbit coupling mixes them, which can brighten a weak or forbidden transition, though not one that parity forbids.", "Spin–orbit coupling, which is left out, narrows the band gap by an estimated 0.05 eV, and may move the onsets by as much.", "The onsets share the error of HSE06's gap. In our tests on 44 magnetic insulators of 3d metals, HSE06 missed the measured gap, mostly an edge of absorption, by 0.7 eV on average, and was usually too wide.", "Coordinates of k are in the reciprocal axes of the conventional cell.", "The remaining notes are on the crystal's structure and ground state.", "In our tests on oxides, the gap in r²SCAN with a U missed measured ones by 0.5 eV on average, and was about as often too wide as too narrow.", "r²SCAN+U can choose the wrong magnetic order, or give one to a crystal that really has none."], "structure": {"cell": {"a": 5.182, "b": 9.108, "c": 9.972, "beta": 90.09}, "sites": [["Bi", "4e", 0.2408, 0.2392, 0.5003], ["Mn", "4e", 0.2759, 0.585, 0.7454], ["Te", "4e", 0.2358, 0.5838, 0.2659], ["O", "4e", 0.0419, 0.0492, 0.6534], ["O", "4e", 0.0652, 0.0814, 0.1242], ["O", "4e", 0.1295, 0.748, 0.1551], ["O", "4e", 0.3977, 0.7326, 0.3728], ["O", "4e", 0.404, 0.0775, 0.8624], ["O", "4e", 0.4622, 0.0579, 0.3453]], "relaxed_in": "r²SCAN+U (U = 1.7 eV on Mn)", "starting_structure": "a calculated one from the Open Quantum Materials Database"}, "values": {"refractive_index_at_long_wavelengths": 2.14, "electronic_permittivity": 4.56, "refractive_index_at_589_nm": 2.21, "refractive_index_at_589_nm_by_polarisation": {"nearly perpendicular to the ab plane": 2.17, "along b": 2.21, "at 4° from a": 2.26}, "birefringence_at_long_wavelengths": 0.081, "birefringence_at_589_nm": 0.093, "abbe_number": 17, "onset_of_direct_absorption_at_1_per_μm_eV": 2.98, "onset_above_band_gap_eV": 0.07, "onset_of_direct_absorption_at_10_per_μm_eV": 3.29, "direct_absorption_at_589_nm_per_μm": 0, "efficiency_of_an_ideal_solar_cell_0.5_μm_thick_by_direct_absorption_percent": 3.6}, "ground_state": {"method": "r²SCAN+U", "program": "dft", "energy_above_hull_meV_per_atom": 0, "magnetic_order": "antiferromagnetic"}, "notes_on_the_results": {"notes": ["Every transition is moved up by 1.35 eV, which makes the least direct gap 2.97 eV, as in HSE06. The band gap in HSE06 is 2.91 eV, and without phonons nothing is absorbed between the two.", "The transition across r²SCAN+U's least direct gap, at the zone-boundary point k = (0.5, 0, 0), is weak: its Kane energy 2|p|²/m is 0.06 eV, as a mean over polarisations. The first transition at that point whose mean Kane energy is 1 eV or more lies 2.88 eV higher.", "The polarisations' onsets lie close together: their spread, from where one reaches 1 per μm to where all do, is 0.06 eV.", "Up to 10 eV, the mean ε₂, smoothed by 0.1 eV, has peaks of 0.94 at 3.3 eV, 2.0 at 4.4 eV and 5.7 at 7.1 eV.", "Sunlight (AM1.5G) offers 2.4 mA/cm² above the band gap of 2.91 eV, of which a film 500 nm thick on a mirror, with no reflection at its front, absorbs 1.5 by direct transitions. With only the radiative loss of a perfect absorber with that gap, a film's efficiency would be 3.6%."]}, "run_times": {"this_property": ["HSE06 single point with band energies (36 atoms, 16 k-points, bands at 5 k-points, spin-polarised): 2.5 min on 16 vCPUs (AMD EPYC).", "r²SCAN+U single point with independent-particle optics (36 atoms, 90 k-points, 45-point k-mesh for the optics, 287 bands, k·p interpolation between the k-points, spin-polarised): 3.7 min on 16 vCPUs (AMD EPYC).", "r²SCAN+U single point with independent-particle optics (36 atoms, 90 k-points, 1 k-point for the optics, 70 empty bands, spin-polarised): 3.0 min on 16 vCPUs (AMD EPYC).", "Together these used 2.5 vCPU-hours."]}}